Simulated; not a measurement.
{"formula": "W4Ni2C", "space_group": "Fd-3m", "property": "barrier to an atom's migration", "of": {"atom": "C", "mechanism": "vacancy", "path": "the easiest"}, "method": {"name": "r²SCAN in a supercell, on paths from nudged elastic bands in the learned potential PET-MAD", "program": "The DFT code, with UPET 0.3.1 and ASE 3.30 for the paths", "known_error": ""}, "notes": ["The barrier is the least energy, above the lowest form of one isolated vacancy, at which the hops that were found join into an endless path. The energy to make the vacancy, its binding to other defects, and zero-point motion are left out.", "The supercell has 112 atoms and repeats every 11.2 Å, with the crystal's lattice held. The vacancy is neutral, since the crystal is a metal.", "The potential's own figures and the size corrections come from structures that the learned potential PET-MAD relaxed and DFT didn't. The potential was trained on r²SCAN.", "Each energy has its own size correction, for the strain between the defect and its periodic copies, which the potential finds in a cell of 224 atoms.", "The search follows a limited number of forms and hops, and can miss a lower path.", "Fixed settings of the search for hops, unless a run says otherwise: BFGS relaxes the defect's forms to 0.015 eV/Å or for 150 steps, whichever comes first. Each hop is first relaxed halfway along, in up to 5 of the roomiest ways past the atoms in between. Only hops that may bear on a barrier, and a few more, get a band, by one of those ways. Another way gets one only if its middle lies below that band's top, so a lower way can be missed. A band starts with 5 to 9 images between its ends, and has springs of 1 eV/Å² and the improved tangent. FIRE moves it to 0.3 eV/Å or for 25 steps, and then, with its top image climbing and looser limits for the others, to 0.04 eV/Å or for 80 steps. A band that passes a resting place is split there. A top image that hasn't settled is then moved on its own, by BFGS. A hop is given up if its ends relax to other places, if over 0.12 eV/Å is left on its top image, or if an atom jumps over 2.2 Å between images. In a larger cell BFGS relaxes each form and saddle to 0.01 eV/Å or for 110 steps, with a saddle kept from moving along its unstable mode, or along its band if none is found. It counts as lost there if its fastest atom's distance to one of its 4 nearest neighbours changes by over 0.3 Å. Any band still running 120 minutes into the search is stopped, and so is any relaxation at 180 minutes.", "Fixed settings of the denser bands in PET-MAD: up to 12 hops that still have no saddle, and may decide the easiest path or the barrier that was asked for, get such bands from two starts, and keep the lower. Those have 7 to 35 images between their ends, whatever number the run has set, and springs of 5 eV/Å². FIRE moves them whole for up to 250 steps, and only then do their top images climb, by BFGS. They are given up 220 minutes into the search, and in this potential the search's other two limits on time are 180 minutes longer than usual.", "Fixed settings of DFT's correction of a hop: it takes up to 10 quasi-Newton steps, which start from the potential's force constants and move no atom over 0.2 Å. They end once the next is predicted to change the energy by under 0.02 eV, or 0.06 after the last that is allowed, and that change is added. A saddle whose first forces reach 0.15 eV/Å (rms) is also tested by a step off it, if any step is left.", "The values leave out spin–orbit coupling."], "caution": "Some of these results are doubtful; see the notes after them.", "structure": {"origin_choice": 2, "cell": {"a": 11.246}, "sites": [["W", "16c", 0, 0, 0], ["W", "48f", 0.4339, 0.125, 0.125], ["Ni", "32e", 0.208, 0.208, 0.208], ["C", "16d", 0.5, 0.5, 0.5]], "relaxed_in": "r²SCAN", "starting_structure": "a calculated one from the Materials Project"}, "values": {"barrier_eV": 3.3, "path_crosses_the_crystal": "in all three directions", "hops_calculated_in_DFT": [{"between": "two C sites", "length_Å": 3.98, "direction": "along ⟨110⟩", "saddle_above_the_lowest_form_eV": 3.3}], "neighbours_of_the_moving_atom": {"at_the_limiting_saddle": "3 W at 1.97 Å", "nearest_other_atom_there": "W at 2.85 Å", "nearest_W_there_had_they_not_moved": "1.68 to 1.80 Å", "nearest_W_when_it_is_on_its_lattice_site": "6 at 2.12 Å"}, "size_correction_in_the_barrier_eV": 0.01, "by_the_learned_potential_alone": {"barrier_eV": 3.31, "energies_along_the_limiting_hop_without_size_correction_eV": [0.0, 1.15, 3.31, 2.5, 1.25, 0.75, 1.21, 2.46, 3.31, 1.2, 0.0], "limiting_hop_bows_by_Å": 1.2}}, "ground_state": {"method": "r²SCAN", "program": "dft", "energy_above_hull_meV_per_atom": 2, "magnetic_order": "none"}, "notes_on_the_results": {"notes": ["In the potential, and before any correction for the cell's size, the limiting hop has a resting place on the way, 2.56 eV below the saddle.", "On the potential's vacancy and saddle, r²SCAN found forces of 0.15 eV/Å (rms). Relaxing them in r²SCAN moved atoms by up to 0.07 Å. That took 2 steps for the vacancy and 2 steps for the saddle.", "The potential's own barrier is rough, as any over 3 eV is, since a potential learns few cells that are so squeezed.", "In the supercell the potential has 3.31 eV for the saddle that limits its own easiest path, and on the same structures, with no atom moved, a second potential, PET-OMat, has 3.68 eV."]}, "run_times": {"this_property": ["The learned potential PET-MAD, relaxations and nudged elastic bands for a vacancy's hops, then single points of the smaller cell in PET-OMat (111 atoms, at least 1 path, minima and saddles relaxed again with 223 atoms): 9.8 min on 16 vCPUs (AMD EPYC).", "The learned potential PET-MAD, finite-difference Hessian to precondition DFT's steps, 2 runs (111 atoms): 2.1 to 2.2 min each on 4 vCPUs (Intel Xeon).", "r²SCAN single point, 7 runs (111 atoms, 54 k-points): 44 s to 6.5 min each on 16 vCPUs, summing to 20 min.", "Together these used 8.3 vCPU-hours."]}}